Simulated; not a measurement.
{"formula": "ThNp2F11", "space_group": "Ibam", "property": "Bader charges", "method": {"name": "r²SCAN+U (U = 1 eV on Np), with Bader's analysis of the density", "program": "our DFT code", "known_error": "In our tests on over 100 crystals, our DFT code's and VASP's mean charges of an element differed by 0.01 e in the median, and by about 0.3 e at most, in perchlorates, where our DFT code's match a calculation with all the electrons."}, "notes": ["A Bader charge is not an oxidation state: in a salt it's usually smaller, and in an alloy it also counts how the atoms share the space.", "Our own script averages the atoms' charges, and gives any maximum of the density on a bond between two like atoms of a non-metal or metalloid to those atoms.", "Electrons between the atoms, as in an electride, count as an atom's unless the density has a maximum there.", "The values leave out spin–orbit coupling.", "The remaining notes are on the crystal's structure and ground state.", "The ground state's moments on neptunium are the spins alone, without the orbital moments that spin–orbit coupling brings. The real moments on neptunium, and their order, may be quite different, or they may vanish.", "r²SCAN+U can choose the wrong magnetic order, or give one to a crystal that really has none."], "caution": "The crystal's structure or ground state is in some doubt; see the notes after the results.", "structure": {"cell": {"a": 8.412, "b": 10.736, "c": 11.338}, "sites": [["Th", "4a", 0, 0, 0.25], ["Np", "8j", 0.1411, 0.3197, 0], ["F", "4d", 0.5, 0, 0], ["F", "8j", 0.1309, 0.7162, 0], ["F", "16k", 0.0891, 0.171, 0.1413], ["F", "16k", 0.2163, 0.0681, 0.3631]], "relaxed_in": "r²SCAN+U (U = 1 eV on Np)", "starting_structure": "a calculated one from the Alexandria database"}, "values": {"mean_charges_e": {"Th": 3.09, "Np": 2.68, "F": -0.77}, "mean_basin_volumes_Å3": {"Th": 16.9, "Np": 17.6, "F": 16.1}}, "ground_state": {"method": "r²SCAN+U", "program": "our DFT code", "energy_above_hull_meV_per_atom": 64, "magnetic_order": "ferromagnetic", "kind_of_order_is_decided_in_this_method": false}, "notes_on_the_results": {"notes": ["The basins leave out 11% of the cell, where the density is under 0.001 electrons per bohr³.", "The remaining notes are on the crystal's structure and ground state.", "The magnetic order is undecided, since the lowest states are too close to rank with confidence.", "The ground state's Fermi level lies about 0.2 eV above a gap of about 1.0 eV, with 2 electrons between them for every 28 atoms, and about 0.1 eV below a gap of about 1.5 eV, with 2 holes between them for every 28 atoms.", "The crystal comes out as a metal with its U, which suits insulators: a U favours moments, and an order of charges or orbitals that would open a gap can be missed."]}, "run_times": {"this_property": ["Our DFT code, r²SCAN+U single point with Bader charges (28 atoms, 192 k-points, spin-polarised): 92 s on 16 vCPUs (AMD EPYC)."]}}